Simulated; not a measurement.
{"formula": "Na4SiSe4", "space_group": "Pnma", "property": "spin–orbit splittings at the band edges", "method": {"name": "r²SCAN with spin–orbit coupling", "program": "dft", "known_error": "In our tests on 11 semiconductors with no atom heavier than tellurium, r²SCAN's split-off energies were typically 5% under the measured ones (in Carrier and Wei, arXiv:cond-mat/0403409), while its gaps are usually too narrow, and its spin splittings have had only one test against measurement (Sakano et al., arXiv:1205.3005)."}, "notes": ["The bands, and so the gap, were made self-consistent with spin–orbit coupling, with no atom moved.", "The crystal has an inversion, which with time reversal keeps every level twofold, so no band's spins are split.", "The remaining notes are on the crystal's structure and ground state.", "A real form can lie above another if it is made at high pressure or temperature. DFT can also misrank two forms, as r²SCAN puts rutile above anatase, and hcp Co above bcc.", "The gap in r²SCAN+rVV10 is typically 20 to 30% too narrow, by our tests."], "caution": "The crystal's structure or ground state is in some doubt; see the notes after the results.", "structure": {"cell": {"a": 14.129, "b": 9.091, "c": 7.121}, "sites": [["Na", "4a", 0, 0, 0], ["Na", "4c", 0.0477, 0.25, 0.5033], ["Na", "8d", 0.2342, 0.5518, 0.6397], ["Si", "4c", 0.3338, 0.25, 0.7251], ["Se", "4c", 0.1793, 0.25, 0.8239], ["Se", "4c", 0.3579, 0.25, 0.4087], ["Se", "8d", 0.0953, 0.5464, 0.3456]], "relaxed_in": "r²SCAN+rVV10", "starting_structure": "a measured one from the Crystallography Open Database"}, "values": {"r²SCAN_gap_without_the_coupling_eV": 2.86, "r²SCAN_gap_with_the_coupling_eV": 2.85, "valence_top_at": "Γ", "conduction_bottom_at": "Γ", "valence_spin_splitting_meV": 0, "valence_spin_splitting_coefficient_α_eV_Å": 0, "conduction_spin_splitting_meV": 0, "conduction_spin_splitting_coefficient_α_eV_Å": 0}, "ground_state": {"method": "r²SCAN+rVV10", "program": "dft", "energy_above_hull_meV_per_atom": 14, "magnetic_order": "none"}, "notes_on_the_results": {"notes": ["Without the coupling, neither edge is a threefold level that lies clear of the other bands, so no split-off energy is given.", "The remaining notes are on the crystal's structure and ground state.", "The crystal lies 14 meV per atom above another structure of this formula, one built by analogy with a form of Cs₄SiSe₄, in space group P-43n."]}, "run_times": {"this_property": ["r²SCAN single point (36 atoms, 12 k-points): 20 s on 4 vCPUs (AMD EPYC).", "r²SCAN single point (36 atoms, 48 k-points): 17 s on 16 vCPUs (AMD EPYC).", "r²SCAN single point with band energies, 2 runs (36 atoms, 12 k-points): 15 s (bands at 11 k-points) and 45 s (bands at 50 k-points) on 16 vCPUs (AMD EPYC).", "r²SCAN+SOC single point with band energies (36 atoms, 12 k-points, with a search for the band edges over many further k-points): 31 s on 16 vCPUs (AMD EPYC).", "Together these used 30 vCPU-minutes."]}}